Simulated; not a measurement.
{"title": "Sn in place of Si, by its depth in Cl-covered Si(110)", "sort": "surface segregation", "process": "epitaxy on Si from the vapour, or its doping, pretreatment or contamination", "equation": "Sn (deep) + Si (shallow) → Sn (shallow) + Si (deep)", "surface": "Cl-covered Si(110): unreconstructed. Each dangling bond bears Cl. That layer is crowded, so taking an atom from it also relieves strain.", "series": [{"series": "surface segregation, as the dopant changes (crystal: Si; face: (110); cover: Cl)", "what_changes": "the dopant", "here": "Sn"}, {"series": "surface segregation, as the face changes (dopant: Sn; crystal: Si; cover: Cl)", "what_changes": "the face", "here": "(110)"}, {"series": "surface segregation, as the cover changes (dopant: Sn; crystal: Si; face: (110))", "what_changes": "the cover", "here": "Cl"}, {"series": "surface segregation, as the crystal changes (dopant: Sn; face: (110); cover: Cl)", "what_changes": "the crystal", "here": "Si"}], "method": {"slab": "The slab has 9 atomic layers, and was built at the bulk's r²SCAN+rVV10 lattice constants. Its lowest layer is held, as is the underside's ending of H. The top's reconstruction and cover were chosen, and weren't tested against others. The dopant was relaxed from the lattice's sites. No other form, such as an interstitial, was searched for. For this record DFT relaxed all but the 24 held atoms of the slab's 132 (SnSi₁₀₇H₁₂Cl₁₂), in a periodic cell of 11.53 by 10.87 Å at 90° (1.25 nm²) that is 30 Å high.", "dft": "Plane-wave PAW DFT in our DFT code, with a cutoff of 510 eV (around which the plane waves fade out), a 2×2 mesh of k-points shifted from Γ by 0.5 and 0.5 of a step, Gaussian smearing of 0.02 eV and a dipole correction. Structures were converged on r²SCAN+rVV10's own forces, to 0.03 eV/Å unless a doubt says otherwise, by our optimiser, in which a learned potential only chooses the next point. Each energy is then a single point with a search for lower electronic states, magnetic ones included. The values in HSE06-D3(BJ), rev-vdW-DF2, RPBE and ωB97M-V are such single points on r²SCAN+rVV10's structures, and not those methods' own minima or saddles. RPBE has no dispersion term, so can put a state that dispersion binds, as it does a large adsorbed molecule, far too high.", "search": "Each slab was relaxed by DFT from the built lattice, with no search for rebuilt forms, so a lower form may exist."}, "known_errors": ["This sort of step missed our check against measurements. Against 6 measured segregation enthalpies on Si(001) and Ge(001), r²SCAN+rVV10 was off by 0.29 eV on average (53% of their mean size), and too low in 4. On the same structures the error was 0.30 eV (53%) in HSE06-D3(BJ), 0.26 eV (47%) in rev-vdW-DF2, 0.28 eV (51%) in RPBE. Of 9 differences over 0.3 eV between those cases, r²SCAN+rVV10 had the right sign in 8, and was off by 0.39 eV (72%) on average. The references are all one laboratory's, from growth that may not have reached equilibrium, and no compound was checked.", "On our structures, mostly of non-metals, VASP's single points repeated 133 of r²SCAN+rVV10's barriers to 0.008 eV on average (1% of their mean size), and 159 reaction energies to 0.012 eV (1%). A finer k-mesh moved such values by under 0.01 eV on average (under 1%), and by 0.17 eV at most.", "Segregation energies can depend more on the k-mesh than that average, where the dopant gives a carrier. A dopant can also give its carrier to the surface's own states, and its energy then needn't have levelled off by the deep reference's layer.", "Energies are electronic ones, extrapolated to no smearing, with no zero-point, thermal or entropy terms and no spin–orbit coupling. They hold for this slab and coverage, and the slab's size wasn't varied for this case."], "values": [{"quantity": "segregation energy to the top atomic layer", "definition": "The neutral slab's energy with the Sn atom there, less that with it in the sixth atomic layer, so it's negative where the shallower site is favoured. There is one Sn atom to 125 Å² of the face, so neither state is the dilute bulk's. In a covered site the Sn atom starts bonded to that site's Cl.", "eV": {"r²SCAN+rVV10": 0.18, "HSE06-D3(BJ)": 0.27, "rev-vdW-DF2": 0.13, "RPBE": 0.13, "ωB97M-V": 0.26}, "agreement": "The slab's 4 methods with dispersion agree on the sign, and span 0.14 eV, or 78% of r²SCAN+rVV10's value. RPBE, without dispersion, has the same sign as r²SCAN+rVV10."}, {"quantity": "segregation energy to the second atomic layer", "definition": "As for the value before, at this site.", "eV": {"r²SCAN+rVV10": -0.05, "HSE06-D3(BJ)": 0.02, "rev-vdW-DF2": -0.08, "RPBE": -0.04, "ωB97M-V": -0.05}, "agreement": "The slab's 4 methods with dispersion lie on both sides of zero, and span 0.10 eV. RPBE, without dispersion, has the same sign as r²SCAN+rVV10."}, {"quantity": "segregation energy to the third atomic layer", "definition": "As for the value before, at this site.", "eV": {"r²SCAN+rVV10": -0.05, "HSE06-D3(BJ)": -0.03, "rev-vdW-DF2": -0.06, "RPBE": -0.04, "ωB97M-V": -0.06}, "agreement": "The slab's 4 methods with dispersion agree on the sign, and span 0.03 eV. RPBE, without dispersion, has the same sign as r²SCAN+rVV10."}, {"quantity": "segregation energy to the fourth atomic layer", "definition": "As for the value before, at this site.", "eV": {"r²SCAN+rVV10": -0.04, "HSE06-D3(BJ)": -0.03, "rev-vdW-DF2": -0.04, "RPBE": -0.03, "ωB97M-V": -0.04}, "agreement": "The slab's 4 methods with dispersion agree on the sign, and span 0.01 eV."}], "states": {"about": "All of these are r²SCAN+rVV10's, unless a key names another method. An atom's number is its place in the cell, and a bonded neighbour is any atom within about 1.3 times the sum of the covalent radii, which at a saddle can be a mere contact. Bader's charges are left out where their basins were doubtful, and on a slab with covalent bonds between like atoms, where their signs can mislead. Löwdin's are on another scale, and are too positive by the electrons that their orbitals miss, as their mean shows. A slab's gap and edges are those of the whole thin slab at its k-points, surface states and underside included, so they aren't the material's own. Those points omit Γ, so they can overstate even the slab's gap, and serve only to compare states. The dipole is the whole cell's, and is positive where its positive end is on top.", "each": [{"state": "Sn in the top atomic layer", "formula": "SnSi₁₀₇H₁₂Cl₁₂", "forms_relaxed_by_dft": 1, "bonded_neighbours_Å": {"Sn5": "Cl131 2.36, Si3 2.52, Si2 2.52, Si17 2.59"}, "loewdin_charges_e": {"Sn5": 0.49, "mean of all atoms": 0.04}, "gap_eV": {"r²SCAN+rVV10": 1.48, "HSE06-D3(BJ)": 1.89}, "band_edges_from_the_vacuum_eV": {"r²SCAN+rVV10": {"highest_filled": -6.38, "lowest_empty": -4.89}, "HSE06-D3(BJ)": {"highest_filled": -6.69, "lowest_empty": -4.8}}, "dipole_e_Å": -0.96, "positions_Å": "Si2 3.74 1.29 22.53; Si3 7.79 1.29 22.53; Sn5 5.77 2.77 22.80; Si17 5.77 4.18 20.62; Cl131 5.77 3.08 25.13"}, {"state": "Sn in the second atomic layer", "formula": "SnSi₁₀₇H₁₂Cl₁₂", "forms_relaxed_by_dft": 1, "bonded_neighbours_Å": {"Sn17": "Si20 2.52, Si21 2.52, Si5 2.56, Si29 2.56"}, "loewdin_charges_e": {"Sn17": 0.14, "mean of all atoms": 0.04}, "gap_eV": {"r²SCAN+rVV10": 1.5, "HSE06-D3(BJ)": 1.9}, "band_edges_from_the_vacuum_eV": {"r²SCAN+rVV10": {"highest_filled": -6.22, "lowest_empty": -4.72}, "HSE06-D3(BJ)": {"highest_filled": -6.53, "lowest_empty": -4.63}}, "dipole_e_Å": -0.85, "positions_Å": "Si5 5.77 2.51 22.86; Sn17 5.77 4.05 20.82; Si20 3.72 5.51 20.59; Si21 7.81 5.52 20.59; Si29 5.77 2.63 18.68"}, {"state": "Sn in the third atomic layer", "formula": "SnSi₁₀₇H₁₂Cl₁₂", "forms_relaxed_by_dft": 1, "bonded_neighbours_Å": {"Sn29": "Si26 2.52, Si27 2.52, Si41 2.55, Si17 2.55"}, "loewdin_charges_e": {"Sn29": 0.17, "mean of all atoms": 0.04}, "gap_eV": {"r²SCAN+rVV10": 1.48, "HSE06-D3(BJ)": 1.89}, "band_edges_from_the_vacuum_eV": {"r²SCAN+rVV10": {"highest_filled": -6.23, "lowest_empty": -4.74}, "HSE06-D3(BJ)": {"highest_filled": -6.54, "lowest_empty": -4.65}}, "dipole_e_Å": -0.86, "positions_Å": "Si17 5.77 4.19 20.92; Si26 3.71 1.26 18.72; Si27 7.82 1.26 18.72; Sn29 5.77 2.72 18.83; Si41 5.77 4.17 16.73"}, {"state": "Sn in the fourth atomic layer", "formula": "SnSi₁₀₇H₁₂Cl₁₂", "forms_relaxed_by_dft": 1, "bonded_neighbours_Å": {"Sn41": "Si44 2.53, Si45 2.53, Si53 2.54, Si29 2.54"}, "loewdin_charges_e": {"Sn41": 0.17, "mean of all atoms": 0.04}, "gap_eV": {"r²SCAN+rVV10": 1.49, "HSE06-D3(BJ)": 1.89}, "band_edges_from_the_vacuum_eV": {"r²SCAN+rVV10": {"highest_filled": -6.22, "lowest_empty": -4.73}, "HSE06-D3(BJ)": {"highest_filled": -6.53, "lowest_empty": -4.64}}, "dipole_e_Å": -0.86, "positions_Å": "Si29 5.77 2.61 18.96; Sn41 5.77 4.07 16.87; Si44 3.71 5.54 16.81; Si45 7.82 5.54 16.81; Si53 5.77 2.62 14.79"}, {"state": "Sn in the sixth atomic layer", "formula": "SnSi₁₀₇H₁₂Cl₁₂", "forms_relaxed_by_dft": 1, "bonded_neighbours_Å": {"Sn65": "Si69 2.53, Si68 2.53, Si77 2.53, Si53 2.53"}, "loewdin_charges_e": {"Sn65": 0.17, "mean of all atoms": 0.04}, "gap_eV": {"r²SCAN+rVV10": 1.49, "HSE06-D3(BJ)": 1.89}, "band_edges_from_the_vacuum_eV": {"r²SCAN+rVV10": {"highest_filled": -6.22, "lowest_empty": -4.73}, "HSE06-D3(BJ)": {"highest_filled": -6.53, "lowest_empty": -4.64}}, "dipole_e_Å": -0.86, "positions_Å": "Si53 5.77 2.62 15.08; Sn65 5.77 4.08 13.01; Si68 3.71 5.54 12.99; Si69 7.82 5.54 12.99; Si77 5.77 2.62 10.94"}]}, "run_times": ["r²SCAN+rVV10 relaxation in our DFT code, with the learned potential PET-MAD choosing the steps, 5 runs (132 atoms): 110 to 334 s each on 16 vCPUs (AMD EPYC, Intel Xeon).", "r²SCAN+rVV10 single point in our DFT code, with a search for lower electronic states, 5 runs (132 atoms): 103 to 362 s each on 16 vCPUs (AMD EPYC, Intel Xeon).", "rev-vdW-DF2 single point in our DFT code, with a search for lower electronic states, 5 runs (132 atoms): 80 to 123 s each on 16 vCPUs (AMD EPYC).", "RPBE single point in our DFT code, with a search for lower electronic states, 5 runs (132 atoms): 45 to 132 s each on 16 vCPUs (AMD EPYC, Intel Xeon).", "HSE06-D3(BJ) single point in our DFT code, with a search for lower electronic states, 5 runs (132 atoms): 762 to 1,451 s each on 16 vCPUs (AMD EPYC, Intel Xeon).", "a run of our DFT code that needed more memory, 4 runs (132 atoms): 1,330 to 2,992 s each on 16 vCPUs (AMD EPYC, Intel Xeon).", "ωB97M-V single point in our DFT code, with a search for lower electronic states, 4 runs (132 atoms): 61 to 78 s each on one H100.", "ωB97M-V single point in our DFT code, with a search for lower electronic states (132 atoms): 7,095 s on 16 vCPUs (Intel Xeon)."]}